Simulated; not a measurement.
{"material": "Bi(0001) on YOF(0001) (rhombohedral oxyfluoride structure)", "family": "metal films on oxides and halides", "design": {"metal": "Bi(0001)", "substrate": "YOF(0001)"}, "interface": "Bi(0001) on YOF(0001) (rhombohedral oxyfluoride structure)", "metal_structure": "α-arsenic", "model": "A clean film on a clean face, at 0 K. It is strained to a common cell with at least six of its atoms to a layer, and never to a smaller one or a multiple of that, even where the two lattices match, so it usually meets the face at many different sites. The work of adhesion is the work to part them, or twice the metal's surface energy if that is less. The contact angle follows from it by the Young–Dupré equation.", "method": "r²SCAN+rVV10 with PAW, in the DFT code. The learned potential PET-MAD searched for the face's reconstruction and the film's placing, and DFT relaxed the lowest that it found, with the ceramic's lower half held and the film's outer layers rigid. There is no dipole correction. The metal's surface energy is for the film's own strain, by r²SCAN+rVV10, with its own PAW datasets and a smooth cutoff centred on 330 eV. The crystal was strained in the plane as the film is, and its planes' spacing was relaxed. A slab of eight such planes, with one cell in the plane and so no room to reconstruct, was relaxed, and counted from that crystal. With no strain that method gives 0.31 J/m², against 0.31 at 450 eV in the DFT code. Each material's crystal and the ceramic's surface energy were calculated once beforehand, and aren't among this design's timed runs. The crystals are from the DFT code, and a surface energy whose method isn't given above is from the DFT code.", "check_against_measurements": {"summary": "The work of adhesion was compared with published wetting, mostly read at second hand (Harding 1970, Ogino 1973, Li 1992, Gladkikh 2015, and others). Nearly all is of liquid drops, whose works were divided by 0.78, the median ratio of the liquids' measured tensions to the calculated surface energies. On 46 pairs, changes were 0.73 J/m² off, against 0.84 for predicting none, but changes of substrate alone were no better than predicting none, and Fe, Co and Ni on silica came out about 1 J/m² too low. So the least change is supported only for a change of metal. A single contact angle, fitted to all pairs, does better, at 0.60. Pairs that reacted in the laboratory were left out, though some are allowed here, such as Ti on MgO. The angle was not scored, and the height and the barrier are unchecked. Three pairs that were found later, on Y₂O₃ and BaTiO₃, were missed by 0.4 to 0.6 J/m², and leave those figures nearly as they are. Only 16 of the listed crystals were compared, so the rest are unchecked, as are films of Sb, Bi and compounds.", "properties": {"work of adhesion": {"bar": "missed, with an error in a change of 0.73 J/m² where at most 0.45 was allowed, and 73% of signs right where 80% were needed", "least_change_taken_as_resolved": "0.8 J/m²"}}, "failed": {"a work of adhesion's change between two substrates": "an error in a change of 0.68 J/m², against a bar of 0.45 and 0.60 for predicting no change"}}, "warnings": ["There is no spin–orbit coupling, which weakens the bonds of metallic bismuth, and lowers the conduction edge of a compound of lead or bismuth."], "caution": "Some of these results are doubtful; see the notes after them.", "work_of_adhesion_J_per_m2": 0.25, "work_to_part_J_per_m2": 0.25, "work_to_part_before_sides_relax_J_per_m2": 0.26, "work_to_part_by_PET_MAD_J_per_m2": 0.14, "given_back_as_sides_relax_J_per_m2": {"film": 0.0, "ceramic": 0.0}, "contact_angle_degrees": 85, "metal_surface_energy_J_per_m2": 0.23, "ceramic_surface_energy_mean_of_both_faces_J_per_m2": 0.68, "first_layer_above_highest_ceramic_atom_angstrom": 2.95, "first_layer_to_nearest_ceramic_atom": {"Bi–F": {"least_angstrom": 3.12, "mean_angstrom": 3.31, "film_atoms": 7, "film_atoms_near_the_least": 5, "near_means_within_angstrom": 0.35}, "Bi–Y": {"least_angstrom": 4.03, "mean_angstrom": 4.26, "film_atoms": 7, "film_atoms_near_the_least": 4, "near_means_within_angstrom": 0.35}, "Bi–O": {"least_angstrom": 4.59, "mean_angstrom": 4.77, "film_atoms": 7, "film_atoms_near_the_least": 7, "near_means_within_angstrom": 0.35}}, "in_the_top_angstrom_of_a_cell_of_the_bare_face": "1 F", "area_angstrom2": 111.7, "film_principal_strains": [-0.0504, -0.0504], "angle_as_laid_between_film_shortest_in_plane_bond_and_face_shortest_repeat_degrees": 19.1, "k_mesh": [3, 3, 1], "electron_barrier_with_HSE06_edges_eV": 2.93, "ceramic_HSE06_gap_on_its_mesh_eV": 6.66, "barrier_range_over_the_middle_atoms_eV": 0.1, "barrier_definition": "The bulk's HSE06 conduction edge, lined up on the electrostatic potential at the slab's middle atoms, less the slab's r²SCAN+rVV10 Fermi level. The range is the span of those atoms' line-ups. That span is between single sites of a thin, relaxed slab, and isn't the mean's error. In 173 test designs the innermost atoms alone moved the mean by at most about 0.25 eV.", "crystals": ["YOF is indexed in R-3m, with a = 3.786 Å, c = 18.834 Å, as DFT relaxed it. It started from the Crystallography Open Database's entry 2106385, which PET-MAD relaxed first.", "Bi is indexed in R-3m, with a = 4.521 Å, c = 12.034 Å, as DFT relaxed it. It started from the Crystallography Open Database's entry 9009658, which PET-MAD relaxed first."], "structure_relaxed_by_PET_MAD": {"cell_angstrom": [[5.679, 9.836, 0.0], [-11.358, 0.0, 0.0], [0.0, 0.0, 35.786]], "elements": ["F", "F", "F", "F", "F", "F", "F", "F", "F", "Y", "Y", "Y", "Y", "Y", "Y", "Y", "Y", "Y", "O", "O", "O", "O", "O", "O", "O", "O", "O", "O", "O", "O", "O", "O", "O", "O", "O", "O", "Y", "Y", "Y", "Y", "Y", "Y", "Y", "Y", "Y", "F", "F", "F", "F", "F", "F", "F", "F", "F", "F", "F", "F", "F", "F", "F", "F", "F", "F", "Y", "Y", "Y", "Y", "Y", "Y", "Y", "Y", "Y", "O", "O", "O", "O", "O", "O", "O", "O", "O", "O", "O", "O", "O", "O", "O", "O", "O", "O", "Y", "Y", "Y", "Y", "Y", "Y", "Y", "Y", "Y", "F", "F", "F", "F", "F", "F", "F", "F", "F", "Bi", "Bi", "Bi", "Bi", "Bi", "Bi", "Bi", "Bi", "Bi", "Bi", "Bi", "Bi", "Bi", "Bi", "Bi", "Bi", "Bi", "Bi", "Bi", "Bi", "Bi", "Bi", "Bi", "Bi", "Bi", "Bi", "Bi", "Bi", "Bi", "Bi", "Bi", "Bi", "Bi", "Bi", "Bi", "Bi", "Bi", "Bi", "Bi", "Bi", "Bi", "Bi"], "positions_angstrom": [[-1.894, 9.835, 5.5], [-5.68, 3.278, 5.5], [-3.787, 6.556, 5.5], [1.892, 9.835, 5.5], [-1.894, 3.278, 5.5], [-0.001, 6.556, 5.5], [-5.68, 9.835, 5.5], [-9.466, 3.278, 5.5], [-7.573, 6.556, 5.5], [-5.68, 1.092, 6.562], [-3.786, 4.37, 6.562], [-1.894, 7.649, 6.562], [-1.894, 1.092, 6.562], [-0.0, 4.37, 6.562], [1.892, 7.649, 6.562], [-9.466, 1.092, 6.562], [-7.572, 4.37, 6.562], [-5.68, 7.649, 6.562], [-3.787, 2.185, 7.126], [-1.894, 5.464, 7.126], [-0.001, 8.742, 7.126], [-0.001, 2.185, 7.126], [1.892, 5.464, 7.126], [3.785, 8.742, 7.126], [-7.573, 2.185, 7.126], [-5.68, 5.464, 7.126], [-3.787, 8.742, 7.126], [-5.679, 1.092, 8.813], [-3.786, 4.371, 8.813], [-1.893, 7.65, 8.813], [-1.893, 1.092, 8.813], [-0.0, 4.371, 8.813], [1.893, 7.65, 8.813], [-9.465, 1.092, 8.813], [-7.572, 4.371, 8.813], [-5.679, 7.65, 8.813], [-3.786, 2.185, 9.375], [-1.893, 5.464, 9.375], [-0.0, 8.743, 9.375], [-0.0, 2.185, 9.375], [1.893, 5.464, 9.375], [3.786, 8.743, 9.375], [-7.572, 2.185, 9.375], [-5.679, 5.464, 9.375], [-3.786, 8.743, 9.375], [-7.572, 0.0, 10.426], [-5.679, 3.279, 10.426], [-3.786, 6.558, 10.426], [-3.786, 0.0, 10.426], [-1.893, 3.279, 10.426], [0.0, 6.558, 10.426], [0.0, 0.0, 10.426], [1.893, 3.279, 10.426], [3.786, 6.558, 10.426], [-3.787, 2.187, 11.837], [-1.894, 5.464, 11.836], [-0.001, 8.745, 11.836], [0.0, 2.187, 11.837], [1.895, 5.465, 11.836], [3.786, 8.744, 11.837], [-7.572, 2.187, 11.837], [-5.679, 5.464, 11.837], [-3.787, 8.744, 11.837], [-1.895, 9.835, 12.868], [-5.68, 3.279, 12.873], [-3.788, 6.555, 12.869], [1.889, 9.838, 12.868], [-1.894, 3.279, 12.868], [-0.001, 6.558, 12.866], [5.677, 9.836, 12.868], [1.895, 3.28, 12.869], [3.785, 6.558, 12.869], [-5.683, 1.093, 13.448], [-3.787, 4.37, 13.45], [-1.894, 7.647, 13.444], [-1.896, 1.093, 13.445], [0.002, 4.372, 13.444], [1.891, 7.652, 13.444], [-9.466, 1.093, 13.446], [-7.571, 4.373, 13.45], [-5.679, 7.649, 13.446], [-1.895, 9.83, 15.141], [-5.679, 3.277, 15.152], [-3.786, 6.555, 15.145], [1.888, 9.838, 15.142], [-1.889, 3.281, 15.142], [0.0, 6.558, 15.139], [5.677, 9.835, 15.143], [1.896, 3.28, 15.145], [3.782, 6.561, 15.144], [-5.684, 1.09, 15.698], [-3.785, 4.37, 15.7], [-1.892, 7.646, 15.69], [-1.898, 1.094, 15.688], [0.001, 4.375, 15.69], [1.888, 7.651, 15.69], [-9.464, 1.091, 15.688], [-7.573, 4.374, 15.701], [-5.681, 7.647, 15.691], [-3.769, 2.191, 16.812], [-1.88, 5.465, 16.812], [-0.008, 8.737, 16.815], [0.008, 2.186, 16.8], [1.89, 5.473, 16.813], [3.772, 8.756, 16.807], [-7.575, 2.167, 16.811], [-5.689, 5.473, 16.812], [-3.794, 8.735, 16.808], [-13.612, 13.579, 19.834], [-6.318, 12.164, 19.847], [-9.532, 14.956, 19.837], [-1.433, 17.764, 19.836], [-5.494, 16.372, 19.849], [-8.727, 19.18, 19.843], [-10.383, 10.733, 19.83], [-11.174, 13.087, 21.539], [-15.229, 11.694, 21.548], [-7.113, 14.502, 21.579], [-10.352, 17.301, 21.552], [-3.059, 15.907, 21.57], [-6.304, 18.708, 21.58], [-7.939, 10.272, 21.547], [-12.792, 11.21, 24.662], [-5.49, 9.805, 24.662], [-8.736, 12.616, 24.662], [-11.981, 15.426, 24.662], [-4.679, 14.021, 24.662], [-7.924, 16.831, 24.662], [-3.868, 18.236, 24.662], [-13.603, 13.552, 26.275], [-6.302, 12.147, 26.275], [-9.547, 14.958, 26.275], [-1.434, 17.768, 26.275], [-5.49, 16.363, 26.275], [-8.736, 19.173, 26.275], [-10.358, 10.742, 26.275], [-11.169, 13.084, 28.673], [-15.226, 11.679, 28.673], [-7.113, 14.489, 28.673], [-10.358, 17.3, 28.673], [-3.056, 15.894, 28.673], [-6.302, 18.705, 28.673], [-7.924, 10.274, 28.673], [-12.792, 11.21, 30.286], [-5.49, 9.805, 30.286], [-8.736, 12.616, 30.286], [-11.981, 15.426, 30.286], [-4.679, 14.021, 30.286], [-7.924, 16.831, 30.286], [-3.868, 18.236, 30.286]]}, "structure_relaxed_by_DFT": {"cell_angstrom": [[5.679, 9.836, 0.0], [-11.358, 0.0, 0.0], [0.0, 0.0, 35.786]], "elements": ["F", "F", "F", "F", "F", "F", "F", "F", "F", "Y", "Y", "Y", "Y", "Y", "Y", "Y", "Y", "Y", "O", "O", "O", "O", "O", "O", "O", "O", "O", "O", "O", "O", "O", "O", "O", "O", "O", "O", "Y", "Y", "Y", "Y", "Y", "Y", "Y", "Y", "Y", "F", "F", "F", "F", "F", "F", "F", "F", "F", "F", "F", "F", "F", "F", "F", "F", "F", "F", "Y", "Y", "Y", "Y", "Y", "Y", "Y", "Y", "Y", "O", "O", "O", "O", "O", "O", "O", "O", "O", "O", "O", "O", "O", "O", "O", "O", "O", "O", "Y", "Y", "Y", "Y", "Y", "Y", "Y", "Y", "Y", "F", "F", "F", "F", "F", "F", "F", "F", "F", "Bi", "Bi", "Bi", "Bi", "Bi", "Bi", "Bi", "Bi", "Bi", "Bi", "Bi", "Bi", "Bi", "Bi", "Bi", "Bi", "Bi", "Bi", "Bi", "Bi", "Bi", "Bi", "Bi", "Bi", "Bi", "Bi", "Bi", "Bi", "Bi", "Bi", "Bi", "Bi", "Bi", "Bi", "Bi", "Bi", "Bi", "Bi", "Bi", "Bi", "Bi", "Bi"], "positions_angstrom": [[-1.894, 9.835, 5.5], [-5.68, 3.278, 5.5], [-3.787, 6.556, 5.5], [1.892, 9.835, 5.5], [-1.894, 3.278, 5.5], [-0.001, 6.556, 5.5], [-5.68, 9.835, 5.5], [-9.466, 3.278, 5.5], [-7.573, 6.556, 5.5], [-5.68, 1.092, 6.562], [-3.786, 4.37, 6.562], [-1.894, 7.649, 6.562], [-1.894, 1.092, 6.562], [-0.0, 4.37, 6.562], [1.892, 7.649, 6.562], [-9.466, 1.092, 6.562], [-7.572, 4.37, 6.562], [-5.68, 7.649, 6.562], [-3.787, 2.185, 7.126], [-1.894, 5.464, 7.126], [-0.001, 8.742, 7.126], [-0.001, 2.185, 7.126], [1.892, 5.464, 7.126], [3.785, 8.742, 7.126], [-7.573, 2.185, 7.126], [-5.68, 5.464, 7.126], [-3.787, 8.742, 7.126], [-5.679, 1.092, 8.813], [-3.786, 4.371, 8.813], [-1.893, 7.65, 8.813], [-1.893, 1.092, 8.813], [-0.0, 4.371, 8.813], [1.893, 7.65, 8.813], [-9.465, 1.092, 8.813], [-7.572, 4.371, 8.813], [-5.679, 7.65, 8.813], [-3.786, 2.185, 9.375], [-1.893, 5.464, 9.375], [-0.0, 8.743, 9.375], [-0.0, 2.185, 9.375], [1.893, 5.464, 9.375], [3.786, 8.743, 9.375], [-7.572, 2.185, 9.375], [-5.679, 5.464, 9.375], [-3.786, 8.743, 9.375], [-7.572, 0.0, 10.426], [-5.679, 3.279, 10.426], [-3.786, 6.558, 10.426], [-3.786, 0.0, 10.426], [-1.893, 3.279, 10.426], [0.0, 6.558, 10.426], [0.0, 0.0, 10.426], [1.893, 3.279, 10.426], [3.786, 6.558, 10.426], [-3.788, 2.186, 11.792], [-1.894, 5.462, 11.791], [-0.002, 8.745, 11.791], [0.001, 2.186, 11.793], [1.896, 5.465, 11.791], [3.786, 8.744, 11.792], [-7.572, 2.187, 11.792], [-5.678, 5.463, 11.791], [-3.787, 8.742, 11.792], [-1.893, 9.833, 12.837], [-5.679, 3.279, 12.844], [-3.787, 6.552, 12.839], [1.888, 9.84, 12.837], [-1.892, 3.282, 12.837], [0.001, 6.558, 12.834], [5.678, 9.835, 12.835], [1.899, 3.28, 12.838], [3.784, 6.557, 12.839], [-5.684, 1.095, 13.403], [-3.787, 4.368, 13.405], [-1.894, 7.645, 13.398], [-1.896, 1.095, 13.397], [0.005, 4.372, 13.398], [1.891, 7.654, 13.398], [-9.463, 1.093, 13.397], [-7.568, 4.375, 13.405], [-5.679, 7.646, 13.399], [-1.893, 9.825, 15.084], [-5.679, 3.278, 15.1], [-3.787, 6.549, 15.088], [1.884, 9.843, 15.084], [-1.886, 3.286, 15.085], [0.002, 6.559, 15.079], [5.676, 9.834, 15.076], [1.904, 3.281, 15.085], [3.778, 6.561, 15.088], [-5.685, 1.09, 15.658], [-3.783, 4.37, 15.662], [-1.891, 7.643, 15.648], [-1.896, 1.096, 15.638], [0.007, 4.377, 15.645], [1.886, 7.655, 15.647], [-9.462, 1.09, 15.638], [-7.571, 4.376, 15.662], [-5.681, 7.647, 15.644], [-3.762, 2.201, 16.711], [-1.873, 5.467, 16.713], [-0.007, 8.735, 16.714], [0.026, 2.179, 16.672], [1.89, 5.47, 16.714], [3.768, 8.773, 16.684], [-7.573, 2.152, 16.711], [-5.697, 5.476, 16.717], [-3.81, 8.726, 16.685], [-13.626, 13.586, 19.628], [-6.328, 12.157, 19.71], [-9.52, 14.962, 19.628], [-1.422, 17.753, 19.69], [-5.497, 16.373, 19.664], [-8.709, 19.185, 19.693], [-10.377, 10.705, 19.639], [-11.174, 13.086, 21.303], [-15.213, 11.707, 21.371], [-7.126, 14.515, 21.392], [-10.335, 17.282, 21.372], [-3.067, 15.889, 21.383], [-6.288, 18.702, 21.404], [-7.955, 10.261, 21.381], [-12.794, 11.212, 24.139], [-5.492, 9.806, 24.139], [-8.737, 12.617, 24.139], [-11.982, 15.427, 24.139], [-4.681, 14.022, 24.139], [-7.926, 16.832, 24.139], [-3.87, 18.238, 24.139], [-13.605, 13.554, 25.752], [-6.303, 12.148, 25.752], [-9.548, 14.959, 25.752], [-1.436, 17.769, 25.752], [-5.492, 16.364, 25.752], [-8.737, 19.174, 25.752], [-10.36, 10.743, 25.752], [-11.171, 13.085, 28.15], [-15.228, 11.68, 28.15], [-7.115, 14.49, 28.15], [-10.36, 17.301, 28.15], [-3.058, 15.896, 28.15], [-6.303, 18.706, 28.15], [-7.926, 10.275, 28.15], [-12.794, 11.212, 29.763], [-5.492, 9.806, 29.763], [-8.737, 12.617, 29.763], [-11.982, 15.427, 29.763], [-4.681, 14.022, 29.763], [-7.926, 16.832, 29.763], [-3.87, 18.238, 29.763]]}, "notes_on_the_results": {"warnings": ["To fit the cell, the film's area is reduced by over 5%. The metal's surface energy is that strained film's. The comparison with measurements used unstrained ones, so it doesn't test this one.", "The work to part, the contact angle and any cap on the work of adhesion are the strained film's too. A thick film or a drop would shed the strain, and its values would need a less strained cell."]}, "run_times": ["search of a film's placings with PET-MAD (150 atoms): 85 s on 16 vCPUs (Intel Xeon).", "r²SCAN+rVV10 relaxation of a slab, 5 runs (42 to 150 atoms): 55 to 627 s each on 16 vCPUs (AMD EPYC).", "r²SCAN+rVV10 relaxation of a joined cell (150 atoms): 474 s on 32 vCPUs (AMD EPYC).", "r²SCAN+rVV10 relaxation of a bare slab, 2 runs (108 atoms): 177 to 435 s each on 16 vCPUs (AMD EPYC, Intel Xeon).", "r²SCAN+rVV10 relaxation of a bare film in the DFT code, 2 runs (42 atoms): 127 to 174 s each on 16 vCPUs (AMD EPYC).", "r²SCAN+rVV10 single point of a crystal (6 atoms): 3 s on 16 vCPUs (AMD EPYC).", "HSE06 single point of a crystal (6 atoms): 13 s on 16 vCPUs (Intel Xeon).", "r²SCAN+rVV10 single point of a joined cell (150 atoms): 110 s on 32 vCPUs (AMD EPYC).", "r²SCAN+rVV10 relaxation of a metal's crystal and slab, 2 runs (2 to 8 atoms): 14 to 25 s each on 16 vCPUs (AMD EPYC)."]}